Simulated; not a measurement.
{"formula": "Be2C", "space_group": "Fm-3m", "property": "relaxed structure and ground state", "method": {"name": "optB86b-vdW", "program": "VASP 6.6.1", "in_general": "The crystal is relaxed with density functional theory in VASP, a plane-wave PAW code, using optB86b-vdW, a nonlocal van der Waals functional, with spin. DFT starts from a learned potential's guess (PET-MAD or PET-OMat) where that lies near the starting structure, and from the starting structure too where the guess goes far. A few collinear magnetic orders are tried wherever a moment survives, and the relaxation keeps the starting symmetry unless such an order lowers it. All this is at 0 K, for perfectly ordered crystals, without zero-point energy, spin–orbit coupling or a Hubbard U. VASP gives the energies, forces and stresses, and our own optimiser moves the atoms and the cell, with the stress corrected for the finite cutoff."}, "structure": {"cell": {"a": 4.325}, "sites": [["Be", "8c", 0.25, 0.25, 0.25], ["C", "4a", 0, 0, 0]], "relaxed_in": "optB86b-vdW", "starting_structure": "a measured one from the Crystallography Open Database", "before_relaxation": {"space_group": "Fm-3m", "cell": {"a": 4.33}, "sites": [["Be", "8c", 0.25, 0.25, 0.25], ["C", "4a", 0, 0, 0]]}}, "values": {"volume_Å3_per_atom": 6.74, "density_g_per_cm3": 2.47, "formation_energy_eV_per_atom": -0.3, "band_gap_eV": 1.24, "least_direct_gap_eV": 4.18, "magnetic_order": "none"}, "measured": ["Measured at an unlisted temperature: a = 4.330 Å (Wyckoff, Crystal Structures, volume 1, 1963; COD 9009053). The relaxed volume is 0.3% smaller."], "notes_on_the_results": {"notes": ["Relaxed Be₂C: space group Fm-3m, 3 atoms in the primitive cell, 6.74 Å³ per atom, 2.47 g/cm³", "Neighbours: Be has 4 C at 1.87 Å [BeC₄ tetrahedron]. C has 8 Be at 1.87 Å [CBe₈ cube]. The shortest Be–Be distance is 2.16 Å.", "Formation energy: −0.300 eV per atom, from hcp Be (space group P6_3/mmc) and graphite (space group P6_3/mmc).", "Magnetism: no moments survive from a start with parallel spins.", "Band gap (optB86b-vdW): 1.24 eV, indirect, from Γ to X. The least direct gap is 4.18 eV, at Γ."]}, "run_times": {"this_calculation": ["VASP, optB86b-vdW single point, 2 runs (3 atoms): 10 s (6×6×6 k-mesh, spin-polarised, light settings) and 10 s (10×10×10 k-mesh) on 16 vCPUs.", "The learned potential PET-OMat, finite-difference Hessian to precondition DFT's relaxation (3 atoms): 10 s on 4 vCPUs (AMD EPYC).", "VASP, optB86b-vdW relaxation (3 atoms, 6×6×6 k-mesh, 3 steps): 13 s on 16 vCPUs (AMD EPYC).", "VASP, optB86b-vdW single point with band energies (3 atoms, 432 k-points, bands at 142 k-points): 16 s on 16 vCPUs (AMD EPYC).", "Together these used 14 vCPU-minutes."]}}